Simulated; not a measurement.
{"formula": "TaNb2Ga2", "space_group": "P4/mbm", "property": "plasma frequency and Fermi velocity", "method": {"name": "r²SCAN", "program": "The DFT code and BoltzTraP2 26.3.1", "known_error": "In our tests on 28 metals, its plasma frequencies missed the measured ones by 13% in the median and were mostly too high, most of all in the magnets Fe and FeSn, at 1.7 and 2.6 times the measured."}, "notes": ["BoltzTraP2 interpolated the bands from 138 irreducible k-points. The sums over the Fermi surface are at 300 K, without spin–orbit coupling. The plasma frequency is Drude's, unscreened. All electrons are taken to have one mean free path λ, which isn't calculated. Correlations that make electrons heavier are left out."], "structure": {"cell": {"a": 6.884, "c": 3.506}, "sites": [["Ta", "2a", 0, 0, 0], ["Nb", "4h", 0.1756, 0.6756, 0.5], ["Ga", "4g", 0.3744, 0.8744, 0]], "relaxed_in": "r²SCAN", "starting_structure": "a calculated one from the Open Quantum Materials Database"}, "values": {"plasma_frequency_eV": 3.71, "rms_fermi_velocity_1e5_m_per_s": 5.01, "resistivity_times_mean_free_path_1e-16_ohm_m2": 18.9, "lowest_plasma_frequency_eV": 3.0, "highest_plasma_frequency_eV": 4.83, "resistivity_times_mean_free_path_along_best_axis_1e-16_ohm_m2": 11.2, "resistivity_times_mean_free_path_along_worst_axis_1e-16_ohm_m2": 28.7}, "ground_state": {"method": "r²SCAN", "program": "dft", "energy_above_hull_meV_per_atom": 0, "magnetic_order": "none"}, "notes_on_the_results": {"notes": ["The plasma frequency is 3.00 eV in the ab plane and 4.83 along c, with a root mean square of 3.71. On their own k-mesh, these sums have 0.35 states per eV and atom at the Fermi level.", "The resistivity times λ is 28.7 × 10⁻¹⁶ Ω m² in the ab plane and 11.2 along c, with a harmonic mean of 18.9."]}, "run_times": {"this_property": ["r²SCAN single point with band energies (10 atoms, 252 k-points, bands at 60 k-points): 13 s on 4 vCPUs (AMD EPYC).", "r²SCAN single point with band energies, 2 runs (10 atoms, 252 k-points): 10 s (bands at 138 k-points) and 14 s (bands at 320 k-points) on 16 vCPUs (AMD EPYC).", "BoltzTraP2, band interpolation and Boltzmann transport, 2 runs (10 atoms): 4 s (8 bands, 60 irreducible k-points) and 4 s (9 bands, 138 irreducible k-points) on 4 vCPUs (AMD EPYC).", "Together these used 7.8 vCPU-minutes."]}}